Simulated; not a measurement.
{"material": "amorphous Sb₄₃Si₁₉Se₂₈Te₁₀", "family": "selector and phase-change alloys", "design": {"base": "Sb", "second": "Te", "second_percent": 10, "third": "Se", "third_percent": 28, "fourth": "Si", "fourth_percent": 19}, "nominal_atomic_percent": {"Sb": 43.0, "Se": 28.0, "Si": 19.0, "Te": 10.0}, "method": "One cell of this glass, which learned potentials quenched from the melt and DFT then relaxed. One cell's values scatter about the glass's. The melts were cooled under a load, which was chosen to bring six trial glasses near their measured densities. So fast a quench leaves more disorder than a real glass has, and the composition may really crystallise or unmix. VASP then calculated the cells in r²SCAN+rVV10 at one k-point, without spin. A cell counts as relaxed if no force is over 0.15 eV/Å. A learned potential proposes how the ions follow a strain or a field, and directions in which it slides are pinned. That can leave one cell's modulus a fifth too high. The moduli are Voigt's averages, an upper bound. Neighbours are counted within 0.4 Å of the sum of their covalent radii but not across four-membered rings, and their means are over the atoms. The mean bond length averages each kind of bond's median. The formation energy is from the elements' crystals and molecules, whose runs had their own cutoff and k-meshes, with no correction. The electrons' responses are plain r²SCAN's. The spectrum is of independent electrons on a finer mesh, with the empty bands raised by HSE06's shift. Tauc's line is fitted where α is 100,000 to 400,000 per cm. The index is at 1550 nm, from that spectrum alone. The index leaves out the defects' absorption, below the Tauc gap or under 0.25 eV in r²SCAN. A nearly gapless cell's index can be a fifth from the others'.", "check_against_measurements": {"summary": "Against measurements on chalcogenide films and glasses, this method's mean error, and its root-mean-square error in a change, were: density 3% low and 4% (32 cases, and 1 with no value); Young's modulus 14% low and 20% (32 cases); index 7% high and 11% (18 cases); dielectric constant κ 4% high and 24% (8 cases, and 2 with no value); Tauc gap 22% low and 29% (27 cases). Over amorphous materials of all sorts, they were 1% high and 2% for 50 bond lengths, and 1% high and 13% for 53 coordination numbers. Between like materials the Tauc gap did no better than predicting no change. There were too few cases to judge dielectric constant κ. No formation energy or thermal conductivity was compared.", "properties": {"density": {"bar": "met", "least_change_taken_as_resolved": "10%"}, "Young's modulus": {"bar": "missed, with an error in a change of 20%, against a bar of 13% and 44% for predicting no change", "least_change_taken_as_resolved": "22%"}, "refractive index": {"bar": "missed, with an error in a change of 11%, against a bar of 3.5% and 22% for predicting no change", "least_change_taken_as_resolved": "13%"}, "mean bond length": {"bar": "missed, with an error in a change of 2.7% among films, against a bar of 2% and 22% for predicting no change", "least_change_taken_as_resolved": "4%"}, "mean coordination number": {"bar": "missed, with an error in a change of 13% (15% among films), against a bar of 10% and 69% for predicting no change", "least_change_taken_as_resolved": "17%"}}, "failed": {"Tauc gap, between like materials": "an error in a change of 29%, against a bar of 9% and 24% for predicting no change"}}, "atoms_in_the_cell": {"Sb": 44, "Se": 28, "Si": 19, "Te": 10}, "density_g_per_cm3": 4.899, "youngs_modulus_gpa": 24.434, "mean_coordination": 2.871, "mean_bond_length_angstrom": 2.634, "formation_energy_ev_per_atom": -0.068, "static_dielectric_constant": 22.786, "refractive_index": 4.062, "tauc_gap_ev": 0.772, "bulk_modulus_gpa": 16.566, "shear_modulus_gpa": 9.741, "electronic_dielectric_constant": 15.006, "hse06_gap_between_levels_at_gamma_ev": 0.708, "failures": [], "structure_from_the_learned_potential": {"cubic_cell_side_angstrom": 14.628, "positions_angstrom": {"Sb": [[10.303, 3.206, 4.911], [9.27, 5.887, 11.567], [11.851, 7.973, 8.643], [6.472, 3.827, 2.259], [4.465, 8.642, 11.777], [7.636, 2.101, 4.801], [4.821, 14.214, 12.964], [8.425, 13.564, 13.424], [10.541, 12.25, 7.028], [4.065, 11.453, 9.853], [0.71, 7.135, 3.558], [2.933, 1.515, 12.009], [0.476, 9.886, 2.67], [6.402, 5.384, 12.383], [1.903, 3.725, 1.134], [12.496, 0.393, 0.328], [0.7, 12.459, 13.823], [12.429, 12.795, 12.575], [2.52, 0.64, 1.597], [5.54, 1.696, 0.568], [3.484, 12.596, 2.355], [5.776, 13.834, 10.178], [12.441, 10.945, 10.336], [11.149, 11.191, 14.609], [10.096, 13.55, 1.224], [2.783, 8.96, 1.125], [7.988, 4.955, 0.06], [13.641, 9.622, 0.17], [4.557, 4.728, 8.589], [1.05, 6.519, 0.813], [6.537, 2.387, 11.216], [8.643, 2.65, 9.285], [12.128, 1.1, 5.726], [12.741, 3.033, 1.696], [8.186, 11.959, 9.564], [7.966, 13.914, 5.413], [10.305, 14.338, 11.418], [3.455, 11.809, 14.247], [3.756, 4.337, 3.233], [7.931, 2.215, 13.723], [6.488, 2.679, 7.394], [0.85, 0.706, 13.798], [13.158, 12.755, 8.181], [3.953, 3.589, 13.753]], "Se": [[9.328, 14.497, 7.577], [0.178, 5.916, 8.734], [5.924, 10.937, 12.557], [1.51, 12.317, 11.255], [12.158, 7.04, 11.07], [3.232, 6.111, 10.907], [3.925, 9.268, 5.268], [12.896, 6.35, 4.271], [5.663, 7.115, 3.219], [3.636, 5.598, 6.27], [2.509, 8.476, 8.152], [14.274, 4.226, 12.208], [7.754, 10.173, 4.713], [10.218, 2.792, 2.358], [0.79, 8.59, 11.574], [9.368, 6.815, 3.343], [9.365, 9.429, 12.594], [11.237, 9.747, 3.443], [0.641, 3.111, 5.097], [7.977, 9.622, 1.262], [1.184, 13.955, 5.156], [9.501, 9.136, 8.888], [5.482, 13.525, 6.382], [7.066, 7.034, 6.429], [5.565, 7.497, 13.784], [2.63, 12.04, 7.729], [12.208, 3.554, 9.412], [13.921, 13.169, 1.952]], "Si": [[4.586, 9.166, 3.054], [8.574, 8.247, 10.817], [0.349, 10.542, 10.423], [6.375, 8.211, 10.036], [5.036, 7.24, 5.439], [1.621, 7.303, 9.884], [13.084, 2.482, 11.243], [11.52, 7.509, 2.898], [0.466, 0.106, 3.1], [2.077, 1.373, 5.643], [1.197, 10.366, 8.228], [13.379, 5.245, 10.375], [6.619, 6.343, 8.593], [8.118, 11.285, 12.103], [9.061, 9.077, 3.202], [8.668, 5.256, 9.135], [5.127, 0.524, 7.937], [6.535, 10.556, 2.788], [13.744, 1.856, 3.826]], "Te": [[10.447, 5.82, 7.413], [11.372, 13.326, 4.525], [4.209, 1.73, 4.316], [6.226, 10.173, 8.378], [2.696, 1.321, 8.096], [11.086, 2.117, 12.797], [14.212, 0.416, 10.683], [13.954, 10.483, 6.559], [12.047, 7.261, 0.47], [6.286, 13.041, 2.313]]}}, "structure_relaxed_by_dft": {"cubic_cell_side_angstrom": 14.704, "positions_angstrom": {"Sb": [[10.448, 3.266, 5.043], [9.385, 5.801, 11.627], [11.909, 8.211, 8.728], [6.449, 3.916, 2.12], [4.401, 8.486, 12.084], [7.61, 2.459, 4.992], [4.847, 14.449, 12.874], [8.55, 13.65, 13.512], [10.515, 12.198, 6.801], [4.077, 11.45, 10.062], [0.654, 7.152, 3.615], [2.753, 1.51, 11.994], [0.388, 9.879, 2.773], [6.517, 5.206, 12.082], [2.05, 3.875, 1.087], [12.484, 0.238, 0.416], [0.775, 12.504, 13.749], [12.594, 12.885, 12.569], [2.436, 0.75, 1.542], [5.556, 1.758, 0.468], [3.298, 12.668, 2.039], [5.812, 13.757, 10.16], [12.451, 10.954, 10.318], [11.313, 11.264, 14.64], [10.092, 13.514, 1.311], [2.828, 9.08, 1.165], [7.774, 5.24, 14.648], [13.707, 9.618, 0.214], [4.686, 4.679, 8.674], [1.205, 6.653, 0.843], [6.944, 2.411, 11.521], [8.877, 2.657, 9.366], [12.204, 1.094, 5.885], [12.805, 2.894, 1.77], [8.235, 11.853, 9.626], [7.952, 14.261, 5.244], [10.407, 14.415, 11.478], [3.586, 12.018, 13.998], [3.819, 4.407, 3.254], [8.2, 2.344, 14.142], [6.581, 2.597, 7.676], [0.774, 0.68, 13.863], [13.064, 12.71, 8.092], [3.961, 3.615, 13.64]], "Se": [[9.315, 14.427, 7.481], [0.143, 6.164, 8.737], [6.081, 10.87, 12.694], [1.393, 12.485, 11.143], [12.203, 7.16, 11.109], [3.125, 6.14, 11.062], [3.861, 9.221, 5.308], [12.901, 6.405, 4.305], [5.781, 7.146, 3.364], [3.733, 5.518, 6.364], [2.631, 8.556, 8.315], [14.338, 4.277, 12.115], [7.732, 10.308, 4.751], [10.299, 2.791, 2.478], [0.779, 8.742, 11.661], [9.349, 6.908, 3.415], [9.499, 9.456, 12.713], [11.24, 9.82, 3.464], [0.674, 3.069, 5.147], [7.948, 9.706, 1.308], [1.329, 13.966, 5.098], [9.399, 9.077, 8.992], [5.586, 13.649, 6.245], [7.09, 7.15, 6.604], [5.11, 7.453, 14.26], [2.743, 12.103, 7.865], [12.275, 3.701, 9.312], [14.012, 13.18, 1.945]], "Si": [[4.61, 9.116, 3.12], [8.638, 8.198, 11.011], [0.308, 10.611, 10.41], [6.39, 8.092, 10.343], [5.068, 7.245, 5.569], [1.611, 7.405, 9.998], [13.144, 2.536, 11.102], [11.511, 7.57, 2.947], [0.456, 0.076, 3.115], [2.163, 1.344, 5.627], [1.279, 10.418, 8.257], [13.418, 5.379, 10.342], [6.711, 6.335, 8.741], [8.218, 11.32, 12.222], [9.046, 9.179, 3.25], [8.814, 5.267, 9.155], [5.158, 0.405, 7.963], [6.468, 10.607, 2.828], [13.815, 1.789, 3.945]], "Te": [[10.514, 5.942, 7.388], [11.632, 13.413, 4.513], [4.293, 1.784, 4.331], [6.219, 10.07, 8.615], [2.708, 1.224, 8.098], [11.206, 2.131, 12.739], [14.258, 0.512, 10.422], [14.154, 10.528, 6.531], [12.034, 7.31, 0.511], [6.11, 13.057, 2.289]]}}, "run_times": ["melt and quench on a learned NEP in LAMMPS, and an anneal on PET-MAD-S 1.6, 6 runs (99 to 101 atoms): 1,061 to 1,288 s each on 4 vCPUs (AMD EPYC).", "r²SCAN+rVV10 relaxation in VASP, 6 runs (99 to 101 atoms): 579 to 1,479 s each on 16 vCPUs (AMD EPYC, Intel Xeon).", "r²SCAN response to a field in VASP, 4 runs (99 to 101 atoms): 3,644 to 6,607 s each on 16 vCPUs (AMD EPYC).", "r²SCAN+rVV10 elastic constants in VASP, 6 runs (99 to 101 atoms): 654 to 2,455 s each on 16 vCPUs (AMD EPYC, Intel Xeon).", "HSE06 levels in VASP, 4 runs (99 to 101 atoms): 135 to 248 s each on 16 vCPUs (AMD EPYC, Intel Xeon).", "r²SCAN optical spectrum in VASP, 4 runs (99 to 101 atoms): 626 to 1,082 s each on 16 vCPUs (AMD EPYC, Intel Xeon).", "r²SCAN+rVV10 force constants in VASP, 2 runs (101 atoms): 596 to 640 s each on 16 vCPUs (AMD EPYC, Intel Xeon)."]}